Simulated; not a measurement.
{"formula": "LuAlCO", "space_group": "P6_3mc", "property": "electric field gradients and quadrupole couplings", "method": {"name": "r²SCAN", "program": "dft", "known_error": "In our tests on 74 crystals, 83 quadrupole couplings of various elements lay typically 10% from the measured ones, and within 25% four times in five, though small ones can be far off."}, "notes": ["The gradients are for atoms at rest. Vzz is the tensor's principal value of largest size. A coupling is the size of eQVzz/h, for the isotope's tabulated quadrupole moment Q (Stone, IAEA, INDC(NDS)-0833, 2021).", "Spin–orbit coupling is left out, which can move the gradients at and beside Lu. In our tests it moved some heavy elements' by next to nothing, and Bi's in Bi₂Se₃ by over half.", "The remaining notes are on the crystal's structure and ground state.", "The gap in r²SCAN is typically 20 to 30% too narrow, by our tests."], "values": {"sites": {"Lu": {"Vzz_1e21_V_per_m2": 8.24, "asymmetry": 0.0, "isotope": "175Lu", "quadrupole_coupling_size_MHz": 695, "highest_NQR_line_MHz": 149}, "Al": {"Vzz_1e21_V_per_m2": -0.091, "asymmetry": 0.0, "Vzz_axis": "along c (towards a neighbouring O)", "isotope": "27Al", "quadrupole_coupling_size_MHz": 0.323, "highest_NQR_line_MHz": 0.097}, "C": {"Vzz_1e21_V_per_m2": -0.35, "asymmetry": 0.0}, "O": {"Vzz_1e21_V_per_m2": 2.03, "asymmetry": 0.0, "isotope": "17O", "quadrupole_coupling_size_MHz": 1.26, "highest_NQR_line_MHz": 0.377}}}, "structure": {"cell": {"a": 3.362, "c": 10.378}, "sites": [["Lu", "2b", "1/3", "2/3", 0], ["Al", "2a", 0, 0, 0.218], ["C", "2b", "1/3", "2/3", 0.6444], ["O", "2a", 0, 0, 0.3914]], "relaxed_in": "r²SCAN", "starting_structure": "a calculated one, made by putting other elements into a structure from the Materials Project or the Crystallography Open Database and relaxing it with the learned potential PET-OMat"}, "ground_state": {"method": "r²SCAN", "program": "dft", "energy_above_hull_meV_per_atom": 0, "magnetic_order": "none"}, "notes_on_the_results": {"notes": ["By Löwdin's projections, Al's p orbital along the axis of Vzz holds 0.48 electrons, and the two across it 0.53 each on average. These counts move charge from anions to cations, so they compare only between sites with like neighbours, and to about 0.03 electron. In our tests an imbalance of under 0.2 electron followed the gradient poorly."]}, "run_times": {"this_property": ["r²SCAN single point with electric field gradients (8 atoms, 484 k-points): 10 s on 4 vCPUs (AMD EPYC).", "r²SCAN single point (8 atoms, 484 k-points): 11 s on 4 vCPUs (AMD EPYC).", "Together these used 84 vCPU-seconds."]}}